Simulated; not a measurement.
{"formula": "MgZnS2", "space_group": "P3m1", "property": "Raman spectrum", "method": {"name": "harmonic modes at Γ, from force constants, Born charges and Raman tensors by perturbation theory in r²SCAN, with Placzek's formula for a powder's areas at 532 nm and 300 K, off resonance", "program": "The DFT code, with our own scripts for the modes, their symmetries and their areas", "known_error": "In our tests on 40 insulators, half of 110 measured Raman lines were met within 1.4%, and nine in ten within 7%; the line of largest area was the one that is measured strongest in 8 of 10 crystals (whose spectra we took from memory), and no efficiency was set against a measured one."}, "notes": ["Strongest means of largest area. Widths aren't calculated, and a narrow line may stand taller.", "Only a few kinds of bond are examined in naming a mode's motion, so it may also stretch others.", "Stability away from Γ wasn't calculated.", "The remaining notes are on the crystal's structure and ground state.", "The gap in r²SCAN is typically 20 to 30% too narrow, by our tests."], "structure": {"cell": {"a": 3.91, "c": 6.384}, "sites": [["Mg", "1a", 0, 0, 0], ["Zn", "1b", "1/3", "2/3", 0.498], ["S", "1a", 0, 0, 0.6145], ["S", "1b", "1/3", "2/3", 0.132]], "relaxed_in": "r²SCAN", "starting_structure": "a calculated one from the Open Quantum Materials Database"}, "values": {"lines_allowed_by_symmetry": 6, "strongest_line_cm-1": 80, "strongest_line_percent_of_area": 56, "strongest_line_efficiency_1e-9_per_cm_per_sr": 43, "total_efficiency_1e-9_per_cm_per_sr": 77, "lines": [{"frequency_cm-1": 80, "symmetry": "E", "area_percent_of_strongest": 100, "kinetic_energy_and_motion": "S 43%, Zn 29%, Mg 28%"}, {"frequency_cm-1": 225, "symmetry": "A1", "area_percent_of_strongest": 30, "kinetic_energy_and_motion": "Zn 54%, S 32%; stretches Zn–S"}, {"frequency_cm-1": 247, "symmetry": "E", "area_percent_of_strongest": 28, "kinetic_energy_and_motion": "S 72%, Zn 28%; stretches Zn–S"}, {"frequency_cm-1": 314, "symmetry": "A1", "area_percent_of_strongest": 10, "kinetic_energy_and_motion": "S 84%; stretches Zn–S"}, {"frequency_cm-1": 338, "symmetry": "A1", "area_percent_of_strongest": 3, "kinetic_energy_and_motion": "Mg 57%, S 43%; stretches Mg–S"}, {"frequency_cm-1": 366, "symmetry": "E", "area_percent_of_strongest": 8, "kinetic_energy_and_motion": "Mg 56%, S 44%; stretches Mg–S"}], "optical_modes_by_where_symmetry_allows_them": {"Raman and infrared": "3A1 + 3E"}, "mean_electronic_permittivity": 4.55}, "ground_state": {"method": "r²SCAN", "program": "dft", "energy_above_hull_meV_per_atom": 32, "magnetic_order": "none"}, "notes_on_the_results": {"notes": ["For the three strongest lines, the sites with at least 15% of the kinetic energy are: S2 (35%), Zn (29%) and Mg (28%) in the E line at 80 cm⁻¹; Zn (54%) and S1 (29%) in the A1 line at 225 cm⁻¹; S1 (71%) and Zn (28%) in the E line at 247 cm⁻¹. An element's sites are numbered in the structure's order.", "Polar modes are given at their transverse frequencies, with only the Raman area that is scattered within about 15 cm⁻¹ of those. Their longitudinal and oblique waves scatter at other frequencies, up to 416 cm⁻¹, and are left out of the lines, the total and the shares."]}, "run_times": {"this_property": ["r²SCAN DFPT Γ-point phonons, permittivity and Born charges with their ground state (4 atoms, 144 k-points, further k-points of its own for the field's response): 35 s on 4 vCPUs (Intel Xeon).", "r²SCAN DFPT Raman tensors and χ⁽²⁾ with their ground state (4 atoms, 48 k-points, 486-point k-mesh for the density and further k-points of its own for the field's response): 33 s on 16 vCPUs (Intel Xeon).", "Together these used 11 vCPU-minutes."]}}